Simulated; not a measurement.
{"formula": "CaYMg", "space_group": "P4/nmm", "property": "electric field gradients and quadrupole couplings", "method": {"name": "r²SCAN", "program": "dft", "known_error": "These runs use the DFT code's usual PAW data, as the ground state did."}, "notes": ["The gradients are for atoms at rest. Vzz is the tensor's principal value of largest size. A coupling is the size of eQVzz/h, for the isotope's tabulated quadrupole moment Q (Stone, IAEA, INDC(NDS)-0833, 2021).", "The gradients are those of the magnetic state, whose order, uneven filling of the orbitals or slight distortion can give a site a gradient or an asymmetry that the structure's symmetry forbids. Where it makes a site's atoms differ, the largest is given. An NQR line leaves out the hyperfine field of that order, which would split it.", "The remaining notes are on the crystal's structure and ground state.", "r²SCAN can give a metal moments that are too large, or that the real one lacks, and can choose the wrong order."], "caution": "Some of these results are doubtful; see the notes after them.", "structure": {"origin_choice": 2, "cell": {"a": 3.896, "c": 12.912}, "sites": [["Ca", "2c", 0.25, 0.25, 0.1131], ["Y", "2c", 0.25, 0.25, 0.414], ["Mg", "2c", 0.25, 0.25, 0.7267]], "relaxed_in": "r²SCAN", "starting_structure": "a calculated one from the Alexandria database"}, "values": {"sites": {"Ca": {"Vzz_1e21_V_per_m2": -0.73, "asymmetry": 0.0, "isotope": "43Ca", "quadrupole_coupling_size_MHz": 0.721, "highest_NQR_line_MHz": 0.154}, "Y": {"Vzz_1e21_V_per_m2": 3.36, "asymmetry": 0.0}, "Mg": {"Vzz_1e21_V_per_m2": 0.0}}}, "ground_state": {"method": "r²SCAN", "program": "dft", "energy_above_hull_meV_per_atom": null, "magnetic_order": "antiferromagnetic"}, "notes_on_the_results": {"notes": ["At Mg, Vzz is under 0.005 in size, and is counted as zero.", "At Ca and Y, a coarser mesh of k-points may change the gradient by up to a quarter, or by 0.04 × 10²¹ V/m² where it is small.", "The remaining notes are on the crystal's structure and ground state.", "We don't give the energy above the hull, which is in doubt."]}, "run_times": {"this_property": ["r²SCAN single point with electric field gradients (12 atoms, 512 k-points, spin-polarised): 4.9 min on 4 vCPUs (Intel Xeon).", "r²SCAN single point with electric field gradients on a coarser k-mesh as a check (12 atoms, 242 k-points, spin-polarised): 80 s on 4 vCPUs (Intel Xeon).", "Together these used 25 vCPU-minutes."]}}